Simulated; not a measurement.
{"material": "amorphous Ge₁₆Se₇₅S₉", "family": "selector and phase-change alloys", "design": {"base": "Se", "second": "Ge", "second_percent": 16, "third": "S", "third_percent": 9, "fourth": null, "fourth_percent": 0}, "nominal_atomic_percent": {"Ge": 16.0, "S": 9.0, "Se": 75.0}, "method": "One cell of this glass, which learned potentials quenched from the melt and DFT then relaxed. One cell's values scatter about the glass's. The melts were cooled under a load, which was chosen to bring six trial glasses near their measured densities. So fast a quench leaves more disorder than a real glass has, and the composition may really crystallise or unmix. VASP then calculated the cells in r²SCAN+rVV10 at one k-point, without spin. A cell counts as relaxed if no force is over 0.15 eV/Å. A learned potential proposes how the ions follow a strain or a field, and directions in which it slides are pinned. That can leave one cell's modulus a fifth too high. The moduli are Voigt's averages, an upper bound. Neighbours are counted within 0.4 Å of the sum of their covalent radii but not across four-membered rings, and their means are over the atoms. The mean bond length averages each kind of bond's median. The formation energy is from the elements' crystals and molecules, whose runs had their own cutoff and k-meshes, with no correction. The electrons' responses are plain r²SCAN's. The spectrum is of independent electrons on a finer mesh, with the empty bands raised by HSE06's shift. Tauc's line is fitted where α is 100,000 to 400,000 per cm. The index is at 1550 nm, from that spectrum alone. The index leaves out the defects' absorption, below the Tauc gap or under 0.25 eV in r²SCAN. A nearly gapless cell's index can be a fifth from the others'.", "check_against_measurements": {"summary": "Against measurements on chalcogenide films and glasses, this method's mean error, and its root-mean-square error in a change, were: density 3% low and 4% (32 cases, and 1 with no value); Young's modulus 14% low and 20% (32 cases); index 7% high and 11% (18 cases); dielectric constant κ 4% high and 24% (8 cases, and 2 with no value); Tauc gap 22% low and 29% (27 cases). Over amorphous materials of all sorts, they were 1% high and 2% for 50 bond lengths, and 1% high and 13% for 53 coordination numbers. Between like materials the Tauc gap did no better than predicting no change. There were too few cases to judge dielectric constant κ. No formation energy or thermal conductivity was compared.", "properties": {"density": {"bar": "met", "least_change_taken_as_resolved": "10%"}, "Young's modulus": {"bar": "missed, with an error in a change of 20%, against a bar of 13% and 44% for predicting no change", "least_change_taken_as_resolved": "22%"}, "refractive index": {"bar": "missed, with an error in a change of 11%, against a bar of 3.5% and 22% for predicting no change", "least_change_taken_as_resolved": "13%"}, "mean bond length": {"bar": "missed, with an error in a change of 2.7% among films, against a bar of 2% and 22% for predicting no change", "least_change_taken_as_resolved": "4%"}, "mean coordination number": {"bar": "missed, with an error in a change of 13% (15% among films), against a bar of 10% and 69% for predicting no change", "least_change_taken_as_resolved": "17%"}}, "failed": {"Tauc gap, between like materials": "an error in a change of 29%, against a bar of 9% and 24% for predicting no change"}}, "atoms_in_the_cell": {"Ge": 16, "S": 9, "Se": 75}, "density_g_per_cm3": 4.047, "youngs_modulus_gpa": 13.802, "mean_coordination": 2.32, "mean_bond_length_angstrom": 2.35, "formation_energy_ev_per_atom": -0.068, "static_dielectric_constant": 7.473, "refractive_index": 2.468, "tauc_gap_ev": 1.856, "bulk_modulus_gpa": 12.877, "shear_modulus_gpa": 5.223, "electronic_dielectric_constant": 6.12, "hse06_gap_between_levels_at_gamma_ev": 2.089, "failures": [], "structure_from_the_learned_potential": {"cubic_cell_side_angstrom": 14.449, "positions_angstrom": {"Ge": [[5.705, 13.393, 0.604], [14.402, 5.508, 6.893], [13.768, 12.758, 14.126], [12.944, 4.578, 4.431], [3.405, 0.91, 7.898], [12.405, 10.037, 14.409], [5.492, 6.027, 13.816], [6.175, 5.124, 10.242], [8.272, 13.417, 3.172], [12.849, 1.415, 12.434], [3.18, 7.823, 1.567], [10.204, 10.78, 9.332], [7.391, 11.59, 11.045], [12.178, 13.935, 9.571], [3.19, 4.445, 8.128], [4.663, 13.459, 9.801]], "S": [[3.444, 6.305, 6.923], [8.577, 11.356, 7.896], [0.59, 5.311, 4.757], [3.497, 0.885, 10.134], [10.241, 14.349, 6.935], [9.091, 3.66, 9.375], [9.583, 8.328, 13.257], [9.607, 11.592, 11.312], [11.077, 2.041, 11.212]], "Se": [[14.111, 0.177, 10.809], [13.108, 8.723, 3.813], [12.019, 5.026, 2.263], [6.78, 4.228, 0.318], [6.887, 10.46, 9.007], [0.211, 9.76, 5.415], [12.33, 11.658, 8.779], [1.118, 0.772, 7.195], [4.787, 13.505, 7.421], [13.603, 3.403, 13.476], [3.524, 11.515, 10.63], [5.423, 1.13, 14.177], [12.097, 5.013, 6.619], [4.817, 11.668, 13.608], [9.77, 4.124, 13.185], [10.21, 2.894, 4.867], [7.252, 2.998, 10.42], [8.796, 5.353, 0.617], [10.105, 8.417, 9.523], [0.586, 6.186, 11.34], [14.055, 13.52, 4.477], [0.911, 3.828, 8.323], [8.259, 6.211, 3.874], [4.646, 3.08, 3.301], [0.547, 8.551, 11.859], [8.036, 13.027, 0.852], [3.23, 5.291, 13.445], [12.297, 0.115, 14.352], [5.434, 7.945, 0.757], [7.044, 6.213, 8.301], [13.363, 6.648, 9.794], [8.702, 2.591, 3.113], [9.52, 9.549, 4.834], [2.196, 10.918, 8.793], [3.147, 8.149, 3.917], [0.982, 13.016, 6.287], [4.708, 5.442, 3.435], [2.506, 9.177, 12.9], [2.788, 2.369, 4.514], [11.491, 7.234, 1.715], [13.319, 11.459, 1.62], [6.711, 13.845, 10.923], [11.089, 8.103, 11.654], [6.259, 6.0, 5.106], [8.272, 4.345, 7.466], [13.12, 7.78, 0.015], [13.164, 11.16, 12.46], [2.353, 5.615, 1.145], [3.659, 9.767, 7.38], [1.919, 9.615, 0.7], [11.894, 4.894, 12.683], [1.83, 0.995, 13.48], [7.27, 0.95, 3.99], [11.371, 8.181, 5.275], [0.947, 14.224, 2.702], [10.626, 13.39, 3.397], [4.023, 7.769, 8.541], [12.376, 2.278, 4.068], [7.194, 11.795, 4.588], [1.949, 10.214, 3.972], [4.407, 13.139, 2.595], [3.828, 4.8, 10.371], [10.753, 12.656, 5.638], [12.105, 0.854, 7.619], [5.497, 11.135, 3.111], [8.391, 8.399, 3.092], [3.336, 1.63, 0.726], [10.032, 10.123, 0.076], [4.578, 2.83, 7.108], [10.304, 14.421, 10.98], [6.554, 6.83, 11.847], [1.627, 13.126, 13.628], [1.028, 2.127, 2.914], [0.055, 7.62, 7.964], [6.68, 10.429, 12.993]]}}, "structure_relaxed_by_dft": {"cubic_cell_side_angstrom": 14.463, "positions_angstrom": {"Ge": [[5.704, 13.399, 0.626], [14.442, 5.506, 6.898], [13.746, 12.785, 14.177], [12.978, 4.583, 4.417], [3.413, 0.963, 7.89], [12.47, 9.983, 14.449], [5.473, 6.016, 13.854], [6.221, 5.112, 10.298], [8.295, 13.437, 3.163], [12.815, 1.442, 12.46], [3.16, 7.835, 1.593], [10.202, 10.796, 9.31], [7.386, 11.585, 11.05], [12.169, 13.942, 9.601], [3.211, 4.464, 8.153], [4.624, 13.487, 9.807]], "S": [[3.471, 6.33, 6.942], [8.546, 11.421, 7.91], [0.61, 5.328, 4.754], [3.478, 0.926, 10.134], [10.227, 14.323, 6.962], [9.069, 3.519, 9.296], [9.694, 8.234, 13.235], [9.612, 11.531, 11.338], [11.017, 2.036, 11.255]], "Se": [[14.099, 0.187, 10.846], [13.121, 8.659, 3.767], [12.054, 4.969, 2.242], [6.779, 4.263, 0.406], [6.89, 10.449, 9.008], [0.147, 9.787, 5.34], [12.343, 11.673, 8.796], [1.129, 0.829, 7.167], [4.763, 13.544, 7.421], [13.58, 3.434, 13.499], [3.475, 11.537, 10.599], [5.443, 1.123, 14.189], [12.129, 5.018, 6.613], [4.806, 11.696, 13.622], [9.756, 4.175, 13.213], [10.245, 2.836, 4.882], [7.246, 2.955, 10.427], [8.786, 5.426, 0.637], [10.148, 8.435, 9.438], [0.556, 6.167, 11.36], [14.119, 13.555, 4.441], [0.928, 3.832, 8.362], [8.291, 6.186, 3.935], [4.668, 3.104, 3.342], [0.553, 8.544, 11.928], [8.026, 12.931, 0.865], [3.196, 5.311, 13.468], [12.309, 0.159, 14.401], [5.411, 7.941, 0.785], [7.171, 6.212, 8.407], [13.4, 6.705, 9.777], [8.781, 2.604, 3.045], [9.579, 9.565, 4.793], [2.141, 10.929, 8.755], [3.106, 8.165, 3.951], [1.107, 13.099, 6.212], [4.703, 5.461, 3.492], [2.526, 9.218, 12.918], [2.786, 2.386, 4.534], [11.497, 7.157, 1.632], [13.295, 11.459, 1.651], [6.683, 13.836, 10.93], [11.149, 8.15, 11.582], [6.273, 5.997, 5.159], [8.191, 4.297, 7.459], [13.211, 7.729, 0.001], [13.159, 11.184, 12.507], [2.339, 5.622, 1.172], [3.6, 9.757, 7.362], [1.936, 9.654, 0.709], [11.884, 4.914, 12.662], [1.857, 0.993, 13.466], [7.312, 1.001, 3.906], [11.395, 8.176, 5.275], [0.952, 14.29, 2.647], [10.654, 13.472, 3.404], [3.966, 7.781, 8.585], [12.415, 2.247, 4.125], [7.18, 11.915, 4.658], [1.932, 10.259, 3.964], [4.378, 13.16, 2.604], [3.847, 4.83, 10.396], [10.77, 12.669, 5.624], [12.064, 0.861, 7.647], [5.509, 11.178, 3.181], [8.437, 8.341, 3.087], [3.364, 1.622, 0.722], [10.075, 10.025, 0.048], [4.609, 2.871, 7.105], [10.291, 14.411, 10.996], [6.57, 6.832, 11.905], [1.598, 13.148, 13.64], [1.042, 2.166, 2.904], [0.121, 7.631, 7.948], [6.655, 10.439, 13.006]]}}, "run_times": ["melt and quench on a learned NEP in LAMMPS, and an anneal on PET-MAD-S 1.6, 6 runs (100 atoms): 747 to 1,482 s each on 4 vCPUs (AMD EPYC, Intel Xeon).", "r²SCAN+rVV10 relaxation in VASP, 6 runs (100 atoms): 535 to 2,211 s each on 16 vCPUs (AMD EPYC, Intel Xeon).", "r²SCAN response to a field in VASP, 4 runs (100 atoms): 1,246 to 3,327 s each on 16 vCPUs (AMD EPYC, Intel Xeon).", "r²SCAN+rVV10 force constants in VASP, 4 runs (100 atoms): 608 to 1,622 s each on 16 vCPUs (AMD EPYC, Intel Xeon).", "r²SCAN+rVV10 elastic constants in VASP, 5 runs (100 atoms): 969 to 1,358 s each on 16 vCPUs (AMD EPYC, Intel Xeon).", "HSE06 levels in VASP, 4 runs (100 atoms): 164 to 182 s each on 16 vCPUs (AMD EPYC, Intel Xeon).", "r²SCAN optical spectrum in VASP, 4 runs (100 atoms): 470 to 1,127 s each on 16 vCPUs (AMD EPYC, Intel Xeon).", "r²SCAN+rVV10 elastic constants in VASP, with no result: 968 s on 16 vCPUs (AMD EPYC)."]}